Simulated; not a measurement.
{"formula": "Ca2TiIr3", "space_group": "P6_3/mmc", "property": "Mössbauer parameters", "of": {"nucleus": "193Ir"}, "method": {"name": "r²SCAN", "program": "dft", "known_error": "These runs use's own PAW data, which differ from the ground state's."}, "notes": ["Spin–orbit coupling is left out, which can move the gradients at and beside Ir. In our tests it moved some heavy elements' by next to nothing, and Bi's in Bi₂Se₃ by over half."], "values": {"sites": {"Ir": {"isomer_shift_mm_per_s": 1.5, "quadrupole_splitting_mm_per_s": 5.87, "Vzz_1e21_V_per_m2": 37.0, "asymmetry": 0.41, "Vzz_axis": "along c"}}}, "structure": {"cell": {"a": 5.61, "c": 7.96}, "sites": [["Ca", "4f", "1/3", "2/3", 0.0685], ["Ti", "2a", 0, 0, 0], ["Ir", "6h", 0.8283, 0.6566, 0.25]], "relaxed_in": "r²SCAN", "starting_structure": "a guess, made by putting other elements into another crystal's structure, and relaxing or resizing it with learned potentials"}, "ground_state": {"method": "r²SCAN", "program": "dft", "energy_above_hull_meV_per_atom": 0, "magnetic_order": "none"}, "notes_on_the_results": {"notes": ["The parameters are for atoms at rest. Velocities are for the γ ray of 73 keV. The splitting has the sign of eQVzz, for the ground level's tabulated quadrupole moment Q of +751 mb (Stone, IAEA, INDC(NDS)-0833, 2021).", "By Löwdin's projections in the DFT code, Ir's d orbitals hold 8.11 electrons, and dxy + dx²−y² − (dxz + dyz)/2 − dz² is −0.13, with z along the axis of Vzz. These counts move charge from anions to cations, so they compare only between sites with like neighbours, and to about 0.03 electron. A positive imbalance makes Vzz more positive, but uneven p orbitals, which aren't counted, often outweigh it.", "The isomer shift is against Ir metal, from the density at the nucleus by a straight line that is fitted to the measured shifts of 7 sites. So few sites make the known error itself unsure, and five of them are complex ions, which we calculated in salts of our own choice."]}, "run_times": {"this_property": ["r²SCAN single point with electric field gradients (12 atoms, 1,152 k-points): 37 s on 4 vCPUs (Intel Xeon).", "r²SCAN single point with electric field gradients on a coarser k-mesh as a check (12 atoms, 567 k-points): 17 s on 4 vCPUs (Intel Xeon).", "r²SCAN single point (12 atoms, 567 k-points): 26 s on 4 vCPUs (AMD EPYC).", "Together these used 5.3 vCPU-minutes."]}}